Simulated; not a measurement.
{"series": "Knocking Mo, kicked with any ligands of its own, off a monolayer of MoS₂, along the normal, after a modification (added Cl)", "what_changes": "the coverage, and with it the site", "about": "These values are gathered from the members' own records, and the series may have further members that aren't given here. A pair of members is compared in the methods that have both. The methods disagree on it if two put it in opposite orders, each by more than any stated margin, and it's otherwise too close to tell if one is within that margin. Signs are counted likewise. A percentage is null where the mean size is within the margin. Agreement between methods doesn't show that they're right.", "quantities": [{"quantity": "the least kick that takes it off, in eV", "methods_and_checks": [{"for": ["none: Mo from atom 29, with 6 bonds to S"], "about": "Molecular dynamics in r²SCAN in VASP, on few k-points, with each threshold found to within 3%. Where surfaces are compared, each has one site, chosen for its few bonds to the host, and beside a foreign atom if any is. It needn't be the easiest site. A group's atoms all get the same velocity, and the threshold for a recoil of just one of them could be quite different. A sample was searched again in other functionals. Three thresholds in r²SCAN were checked against electron-beam damage. A threshold's largest part is the energy to free an atom, which was checked by 24 elements' cohesive energies, without zero-point or spin–orbit terms. In r²SCAN those are a mean of 0.36 eV (6%) off, and the differences between elements 0.51 eV (25%), of which 94% have the right sign. Those differences miss the mark of 20% that was set beforehand. The three thresholds meet theirs, which counts as a pass for a compound's bare sheet, though only one of them is such a sheet."}, {"for": ["4 in the cell, or 2.9 per nm²: MoCl₃ from atom 31, with 2 bonds to S", "12 in the cell, or 8.6 per nm²: MoCl₅ from atom 21, with 1 bond to S"], "about": "Molecular dynamics in r²SCAN in VASP, on few k-points, with each threshold found to within 3%. Where surfaces are compared, each has one site, chosen for its few bonds to the host, and beside a foreign atom if any is. It needn't be the easiest site. A group's atoms all get the same velocity, and the threshold for a recoil of just one of them could be quite different. A sample was searched again in other functionals. Three thresholds in r²SCAN were checked against electron-beam damage. A threshold's largest part is the energy to free an atom, which was checked by 24 elements' cohesive energies, without zero-point or spin–orbit terms. In r²SCAN those are a mean of 0.36 eV (6%) off, and the differences between elements 0.51 eV (25%), of which 94% have the right sign. The three thresholds meet the marks that were set beforehand, and those differences miss theirs, of 20%. Neither check has a surface of this sort, so it's unchecked."}], "members": [{"member": "none: Mo from atom 29, with 6 bonds to S", "note": "It probably has to squeeze past another atom.", "r²SCAN": 20.4}, {"member": "4 in the cell, or 2.9 per nm²: MoCl₃ from atom 31, with 2 bonds to S", "note": "MoCl₃S leaves.", "r²SCAN": 1.51}, {"member": "12 in the cell, or 8.6 per nm²: MoCl₅ from atom 21, with 1 bond to S", "r²SCAN": 1.2}]}, {"quantity": "the frozen removal energy, in eV", "methods_and_checks": ["In VASP, on few k-points. The energy to take the kicked atoms far away with every atom frozen, theirs and the slab's, as single points on the r²SCAN structure. The slab and the free atoms are each neutral, and each the lowest that a few starting spins led to. The other methods start from r²SCAN's electronic states, and only rVV10 has long-range dispersion. Nothing relaxes, so it's more than a desorption energy. It can't be measured."], "members": [{"member": "none: Mo from atom 29, with 6 bonds to S", "r²SCAN": 13.7, "r²SCAN+rVV10": 14.03, "PBEsol": 15.32, "RPBE": 13.22, "HSE06": 13.87}, {"member": "4 in the cell, or 2.9 per nm²: MoCl₃ from atom 31, with 2 bonds to S", "r²SCAN": 3.62, "r²SCAN+rVV10": 4.03, "PBEsol": 4.13, "RPBE": 2.86, "HSE06": 3.27}, {"member": "12 in the cell, or 8.6 per nm²: MoCl₅ from atom 21, with 1 bond to S", "r²SCAN": 1.79, "r²SCAN+rVV10": 2.41, "PBEsol": 1.87, "RPBE": 0.7, "HSE06": 1.4}], "agreement": {"margin": 0.1, "all methods": {"on_each_member's_sign": {"agree": 3, "disagree": 0}, "on_each_pair's_order": {"agree": 3, "disagree": 0}}, "r²SCAN+rVV10 against r²SCAN": {"on_each_member's_sign": {"agree": 3, "disagree": 0}, "on_each_pair's_order": {"agree": 3, "disagree": 0}, "mean_difference": 0.453, "mean_absolute_difference_as_percent_of_the_mean_size": 7.1, "mean_absolute_difference_in_changes_between_members_as_percent_of_their_mean_size": 2.4}, "PBEsol against r²SCAN": {"on_each_member's_sign": {"agree": 3, "disagree": 0}, "on_each_pair's_order": {"agree": 3, "disagree": 0}, "mean_difference": 0.737, "mean_absolute_difference_as_percent_of_the_mean_size": 11.6, "mean_absolute_difference_in_changes_between_members_as_percent_of_their_mean_size": 12.9}, "RPBE against r²SCAN": {"on_each_member's_sign": {"agree": 3, "disagree": 0}, "on_each_pair's_order": {"agree": 3, "disagree": 0}, "mean_difference": -0.777, "mean_absolute_difference_as_percent_of_the_mean_size": 12.2, "mean_absolute_difference_in_changes_between_members_as_percent_of_their_mean_size": 5.1}, "HSE06 against r²SCAN": {"on_each_member's_sign": {"agree": 3, "disagree": 0}, "on_each_pair's_order": {"agree": 3, "disagree": 0}, "mean_difference": -0.19, "mean_absolute_difference_as_percent_of_the_mean_size": 4.8, "mean_absolute_difference_in_changes_between_members_as_percent_of_their_mean_size": 4.7}}}]}